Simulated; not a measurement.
{"formula": "Mg2Pd2Ga3", "space_group": "C2/m", "property": "orbital make-up of the electronic states", "method": {"name": "r²SCAN, with Löwdin's projections of the states", "program": "our DFT code", "known_error": "In our tests on 61 crystals, our DFT code and VASP agreed within 0.05 eV on a centre and 1 point on a share nine times in ten, but another choice of orbitals often changes a share by 10 to 60% of itself, and typically moves a centre by 0.1 eV, or by 0.3 for an early metal's d and 0.7 for a metal's p."}, "notes": ["Our DFT code projects the states on free atoms' orbitals, made orthogonal by Löwdin's method, and our own script averages over energy, so counts and shares are approximate.", "A shell's centre is the mean energy of the middle 80% of its filled states, over all its element's atoms, and its marks are the means around their 10% and 90% points. Its count includes its share of the bonds, so a formally empty shell has one too.", "Energies are from the Fermi level, and states are counted down to −12 eV, or −17 for Ga 4s and Ga 4p. A shell may have gaps between its marks, so its centre is a mean and needn't be a level. Weight in a distant band can pull a mark far out, and the centre too.", "Densities of states are of both spins, and are converged to about 5%, except beside narrow peaks and in dips. Those at the Fermi level are averaged over about 0.1 eV, so beside a steep edge they take in its tail.", "The rest of the states lies in shells that aren't named, such as most elements' outer s, or in no orbital, as between the atoms. Most metals' empty p shells aren't projected on, so their neighbours' counts and shares take in part of that weight."], "structure": {"cell": {"a": 9.308, "b": 4.095, "c": 6.669, "beta": 110.9}, "sites": [["Mg", "4i", 0.3441, 0, 0.2103], ["Pd", "4i", 0.369, 0, 0.7973], ["Ga", "2a", 0, 0, 0], ["Ga", "4i", 0.1304, 0, 0.4559]], "relaxed_in": "r²SCAN", "starting_structure": "a calculated one from the Alexandria database"}, "values": {"filled_shells": {"Pd 4d": {"electrons_per_atom": 9.4, "centre_eV": -3.91, "lower_mark_eV": -5.3, "upper_mark_eV": -2.5}, "Ga 4s": {"electrons_per_atom": 1.2, "centre_eV": -6.7, "lower_mark_eV": -9.5, "upper_mark_eV": -1.7}, "Ga 4p": {"electrons_per_atom": 2.5, "centre_eV": -3.5, "lower_mark_eV": -7.5, "upper_mark_eV": -0.7}}, "states_at_the_fermi_level_per_eV_per_atom": 0.25, "mean_states_per_eV_per_atom_in_ranges_from_the_fermi_level": {"−1.5 to 0 eV": 0.32, "−0.3 to 0 eV": 0.25, "0 to 0.3 eV": 0.25, "0 to 1.5 eV": 0.27}, "shares_at_the_fermi_level_percent": {"Ga 4p": 54, "Pd 4d": 13, "Ga 4s": 7, "the rest": 25}, "states_at_the_fermi_level_per_eV_per_atom_of_its_element": {"Pd 4d": 0.12, "Ga 4s": 0.044, "Ga 4p": 0.32}}, "ground_state": {"method": "r²SCAN", "program": "our DFT code", "energy_above_hull_meV_per_atom": 0, "magnetic_order": "none"}, "notes_on_the_results": {"notes": ["Within 1.5 eV of the Fermi level the density of states, per eV and atom and averaged over about 0.1 eV, is highest (0.41) at the lower end of that range. Within 1.5 eV of the Fermi level it is lowest (0.24) at +0.35 eV."]}, "run_times": {"this_property": ["Our DFT code, r²SCAN single point with density of states (7 atoms, 600 k-points, 3,564-point k-mesh for the density of states): 28 s on 16 vCPUs (AMD EPYC)."]}}